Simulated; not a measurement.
{"material": "amorphous Al₇₅Ba₂₅ oxide", "family": "silicate glasses and oxynitrides", "design": {"base": "Al", "second": "Ba", "second_percent": 25, "third": null, "third_percent": 0, "fourth": null, "fourth_percent": 0, "nitrogen": 0}, "nominal_atomic_percent": {"Al": 31.58, "Ba": 10.53, "O": 57.89}, "method": "One cell of this glass, which learned potentials quenched from the melt and DFT then relaxed. One cell's values scatter about the glass's. Springs kept the hot anions from pairing. So fast a quench leaves more disorder than a real glass has, and the composition may really crystallise or unmix. VASP then calculated the cells in r²SCAN+rVV10 at one k-point, without spin. A cell counts as relaxed if no force is over 0.15 eV/Å. A learned potential proposes how the ions follow a strain or a field, and directions in which it slides are pinned. That can leave one cell's modulus a fifth too high. The moduli are Voigt's averages, an upper bound. Neighbours are counted within 1.32 times the cation's usual distance to its three nearest anions, and their means are over the cations. The mean bond length averages each kind of bond's median. The formation energy is from the elements' crystals and molecules, whose runs had their own cutoff and k-meshes, with no correction. The electrons' responses are plain r²SCAN's. The spectrum is of independent electrons on a finer mesh, with the empty bands raised by HSE06's shift. Tauc's line is fitted where α is 30,000 to 200,000 per cm, and no gap is given where it ends well below the cells' lowest transitions. The index is at 633 nm, from ε∞ in a finite field, with that spectrum's dispersion.", "check_against_measurements": {"summary": "Against measurements on dense films and bulk glasses of oxides and oxynitrides, this method's mean error, and its root-mean-square error in a change, were: density 1% low and 5% (45 cases); Young's modulus 18% low and 21% (29 cases); index 1% high and 3% (34 cases); dielectric constant κ 3% low and 37% (76 cases); Tauc gap 13% low and 23% (31 cases, and 1 with no value). Over amorphous materials of all sorts, they were 1% high and 2% for 50 bond lengths, and 1% high and 13% for 53 coordination numbers. No formation energy or thermal conductivity was compared.", "properties": {"density": {"bar": "met", "least_change_taken_as_resolved": "12%"}, "Young's modulus": {"bar": "missed, with an error in a change of 21% (23% among films), against a bar of 11% and 64% for predicting no change", "least_change_taken_as_resolved": "26%"}, "refractive index": {"bar": "missed, with an error in a change of 4.1% among films, against a bar of 3.5% and 19% for predicting no change", "least_change_taken_as_resolved": "7%"}, "dielectric constant κ": {"bar": "missed, with an error in a change of 37% (45% among films), against a bar of 15% and 90% for predicting no change", "least_change_taken_as_resolved": "57%"}, "Tauc gap": {"bar": "missed, with an error in a change of 23%, against a bar of 9% and 39% for predicting no change", "least_change_taken_as_resolved": "26%"}, "mean bond length": {"bar": "missed, with an error in a change of 2.7% among films, against a bar of 2% and 22% for predicting no change", "least_change_taken_as_resolved": "4%"}, "mean coordination number": {"bar": "missed, with an error in a change of 13% (15% among films), against a bar of 10% and 69% for predicting no change", "least_change_taken_as_resolved": "17%"}}}, "atoms_in_the_cell": {"Al": 32, "Ba": 11, "O": 59}, "density_g_per_cm3": 3.856, "youngs_modulus_gpa": 82.701, "mean_coordination": 5.07, "mean_bond_length_angstrom": 2.186, "formation_energy_ev_per_atom": -3.252, "static_dielectric_constant": 10.285, "refractive_index": 1.701, "tauc_gap_ev": 5.587, "bulk_modulus_gpa": 62.929, "shear_modulus_gpa": 32.281, "electronic_dielectric_constant": 2.839, "hse06_gap_between_levels_at_gamma_ev": 5.125, "failures": [], "structure_from_the_learned_potential": {"cubic_cell_side_angstrom": 11.294, "positions_angstrom": {"Al": [[1.562, 5.851, 3.788], [9.063, 2.93, 8.285], [4.203, 4.17, 4.351], [9.415, 9.173, 4.384], [8.938, 10.997, 9.489], [4.812, 4.818, 7.258], [6.455, 4.564, 2.13], [1.232, 0.139, 1.395], [3.565, 6.906, 5.816], [2.927, 2.465, 0.922], [0.842, 2.434, 8.19], [10.174, 10.396, 0.809], [5.372, 7.919, 7.777], [1.618, 8.226, 1.401], [8.652, 8.635, 7.493], [10.995, 4.756, 9.91], [1.841, 4.519, 6.381], [4.554, 2.824, 9.856], [0.507, 5.677, 1.547], [10.285, 1.02, 3.38], [4.131, 8.939, 10.563], [2.505, 0.509, 9.793], [6.673, 2.658, 6.522], [7.527, 2.594, 3.526], [10.955, 6.647, 7.471], [6.689, 0.984, 9.128], [6.114, 1.652, 1.042], [0.923, 8.452, 5.35], [7.064, 10.099, 0.25], [1.818, 2.189, 3.6], [2.672, 10.263, 3.803], [4.484, 1.156, 3.241]], "Ba": [[2.82, 5.719, 9.931], [3.497, 0.758, 6.681], [4.653, 7.27, 2.192], [9.47, 2.474, 0.463], [7.248, 6.426, 5.351], [10.854, 11.238, 6.494], [8.986, 7.053, 1.875], [0.651, 8.952, 9.578], [6.846, 10.729, 4.96], [9.986, 3.873, 5.047], [7.164, 5.609, 9.594]], "O": [[5.825, 6.212, 7.416], [2.548, 8.952, 2.704], [3.168, 5.547, 7.043], [9.582, 10.89, 4.01], [9.187, 2.296, 3.029], [6.178, 1.485, 3.278], [7.059, 3.081, 1.42], [9.568, 9.693, 8.57], [2.315, 4.461, 4.632], [0.301, 5.319, 6.502], [10.508, 2.444, 7.443], [3.618, 3.578, 11.107], [1.219, 0.712, 8.57], [5.547, 9.216, 0.321], [2.049, 7.135, 4.926], [0.162, 7.314, 0.955], [7.736, 3.712, 7.446], [2.085, 0.428, 2.905], [11.013, 4.71, 0.367], [4.642, 7.769, 9.349], [4.947, 4.176, 8.852], [2.865, 7.994, 0.132], [7.178, 0.305, 1.074], [3.522, 2.301, 4.22], [6.093, 1.266, 7.491], [4.835, 4.355, 2.735], [0.268, 1.797, 4.358], [7.203, 10.702, 9.818], [9.207, 6.944, 7.404], [8.979, 9.503, 6.038], [4.593, 5.965, 4.769], [3.713, 1.533, 9.113], [0.472, 8.165, 7.03], [10.157, 0.031, 10.642], [6.751, 5.944, 1.117], [7.707, 2.097, 5.257], [8.463, 1.369, 8.929], [6.922, 8.66, 7.603], [7.976, 8.393, 3.758], [8.724, 9.403, 0.688], [2.139, 6.217, 2.143], [3.1, 10.18, 9.835], [2.015, 1.063, 0.126], [10.821, 0.525, 1.779], [5.205, 3.635, 5.973], [10.896, 8.312, 4.227], [1.942, 2.876, 6.888], [4.292, 10.906, 4.099], [4.354, 1.509, 1.489], [7.49, 4.426, 3.623], [0.655, 9.82, 0.892], [0.948, 3.655, 9.405], [9.392, 4.089, 9.566], [1.723, 10.046, 5.264], [0.096, 6.315, 9.169], [4.274, 8.327, 6.472], [1.763, 2.997, 2.078], [11.236, 5.412, 3.218], [6.015, 1.977, 10.439]]}}, "structure_relaxed_by_dft": {"cubic_cell_side_angstrom": 11.264, "positions_angstrom": {"Al": [[1.562, 5.819, 3.775], [9.029, 2.927, 8.26], [4.185, 4.154, 4.345], [9.371, 9.142, 4.325], [8.918, 10.967, 9.464], [4.793, 4.813, 7.253], [6.421, 4.558, 2.113], [1.243, 0.141, 1.396], [3.529, 6.887, 5.82], [2.919, 2.476, 0.933], [0.838, 2.414, 8.172], [10.171, 10.351, 0.796], [5.349, 7.927, 7.754], [1.622, 8.204, 1.39], [8.615, 8.611, 7.457], [10.968, 4.749, 9.882], [1.818, 4.488, 6.378], [4.561, 2.837, 9.849], [0.512, 5.653, 1.538], [10.251, 1.013, 3.366], [4.152, 8.943, 10.558], [2.508, 0.529, 9.774], [6.639, 2.649, 6.495], [7.494, 2.579, 3.466], [10.902, 6.619, 7.46], [6.663, 0.973, 9.119], [6.115, 1.623, 1.078], [0.896, 8.421, 5.31], [7.079, 10.075, 0.263], [1.816, 2.208, 3.618], [2.659, 10.232, 3.804], [4.461, 1.127, 3.227]], "Ba": [[2.844, 5.725, 9.952], [3.488, 0.724, 6.674], [4.658, 7.286, 2.227], [9.448, 2.446, 0.445], [7.244, 6.39, 5.341], [10.816, 11.198, 6.468], [8.963, 6.991, 1.849], [0.682, 8.95, 9.518], [6.826, 10.697, 5.025], [9.935, 3.858, 5.026], [7.174, 5.65, 9.556]], "O": [[5.79, 6.223, 7.384], [2.536, 8.922, 2.707], [3.141, 5.518, 7.039], [9.513, 10.867, 3.992], [9.171, 2.3, 3.014], [6.167, 1.427, 3.203], [7.049, 3.067, 1.45], [9.532, 9.663, 8.531], [2.294, 4.425, 4.628], [0.279, 5.29, 6.495], [10.473, 2.425, 7.426], [3.623, 3.59, 11.098], [1.22, 0.691, 8.548], [5.539, 9.238, 0.379], [2.022, 7.102, 4.917], [0.171, 7.29, 0.936], [7.714, 3.704, 7.398], [2.099, 0.437, 2.906], [10.972, 4.692, 0.366], [4.704, 7.771, 9.363], [4.966, 4.186, 8.848], [2.888, 7.989, 0.136], [7.264, 0.34, 1.021], [3.532, 2.291, 4.216], [6.081, 1.249, 7.468], [4.81, 4.339, 2.727], [0.263, 1.782, 4.356], [7.183, 10.649, 9.785], [9.145, 6.91, 7.42], [8.981, 9.434, 5.992], [4.562, 5.955, 4.766], [3.69, 1.575, 9.086], [0.426, 8.139, 6.984], [10.157, 0.017, 10.6], [6.702, 5.93, 1.079], [7.641, 2.08, 5.207], [8.432, 1.373, 8.923], [6.879, 8.688, 7.49], [7.926, 8.347, 3.718], [8.725, 9.348, 0.668], [2.144, 6.192, 2.134], [3.134, 10.178, 9.806], [2.01, 1.079, 0.13], [10.8, 0.502, 1.78], [5.176, 3.631, 5.967], [10.866, 8.302, 4.147], [1.93, 2.838, 6.86], [4.279, 10.862, 4.119], [4.337, 1.489, 1.476], [7.464, 4.426, 3.602], [0.682, 9.79, 0.875], [0.952, 3.642, 9.378], [9.364, 4.091, 9.527], [1.691, 10.019, 5.253], [0.105, 6.309, 9.15], [4.186, 8.319, 6.506], [1.754, 3.004, 2.09], [11.199, 5.401, 3.211], [5.999, 1.962, 10.435]]}}, "run_times": ["melt and quench on the learned potential PET-MAD-S 1.6 (with VASP's single points, to correct its pressure), 6 runs (100 to 102 atoms): 6,919 to 9,547 s each on 4 vCPUs (AMD EPYC).", "r²SCAN+rVV10 relaxation in VASP, 6 runs (100 to 102 atoms): 376 to 1,545 s each on 16 vCPUs (AMD EPYC, Intel Xeon).", "r²SCAN response to a field in VASP, 4 runs (100 to 102 atoms): 933 to 1,976 s each on 16 vCPUs (AMD EPYC).", "r²SCAN+rVV10 force constants in VASP, 4 runs (100 to 102 atoms): 624 to 834 s each on 16 vCPUs (AMD EPYC).", "r²SCAN+rVV10 elastic constants in VASP, 6 runs (100 to 102 atoms): 773 to 2,609 s each on 16 vCPUs (AMD EPYC, Intel Xeon).", "HSE06 levels in VASP, 4 runs (100 to 102 atoms): 161 to 258 s each on 16 vCPUs (AMD EPYC, Intel Xeon).", "r²SCAN optical spectrum in VASP, 4 runs (100 to 102 atoms): 402 to 875 s each on 16 vCPUs (AMD EPYC, Intel Xeon)."]}